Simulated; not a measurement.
{"material": "amorphous Si₀.₈Nb₀.₂O₂.₁ on 4H-SiC", "family": "amorphous insulators on GaN and silicon carbide", "design": {"channel": "4H-SiC", "host": "Si", "guest": "Nb", "share": 0.2, "nitrogen": 0}, "what": "one cell of amorphous Si₀.₈Nb₀.₂O₂.₁", "formula": "Nb8O84Si32", "method": "Quenched from the melt with the learned potential PET-MAD, which also gave the vibrations, and relaxed with its cell in r²SCAN (our DFT code). The gap with vibrations is from one snapshot, so its difference from the gap at rest is noisy. A gap is at Γ. It passes over one filled level for every 20 anions, and up to as many empty ones that are spread over fewer than ten atoms. The optical permittivity is from r²SCAN in VASP.", "check_against_measurements": {"summary": "Barriers for holes were compared with 18 photoemission values from three groups, mostly of simple oxides on GaN. A change of insulator within one group's values was 0.63 eV off, against 1.03 eV for predicting no change, but among the metal oxides alone it was hardly better than predicting no change. Barriers for electrons failed the same check (1.6 eV off, no better than no change), and oxynitrides, the interface's own dipole and the other properties are unchecked.", "properties": {"barrier for holes": {"bar": "missed, with an error in a change of 0.63 eV, where 0.5 was allowed and predicting no change gives 1.03", "least_change_taken_as_resolved": "0.65 eV"}}, "failed": {"barrier for electrons": "an error in a change of 1.63 eV, against a bar of 0.50 and 1.60 for predicting no change"}}, "known_limit": "Against 12 measured cases on GaN and SiC, ten of this method's conduction edges were within about 0.8 eV, as often high as low. MgO's was about 3 eV too low, and that of an oxide of Al and Ti 1.5 eV too high. So a change in the barrier for electrons between insulators was no better than predicting none.", "caveats": ["By our own rule, a cell is partly crystallised if its cations' strongest Bragg peak is over half a perfect crystal's. Glassy ones have 0.15 to 0.4 of it, and some lie between.", "The hybrid's gaps of these glasses can miss those of real films by about 2 eV either way. Silica's is 9.9 eV against a measured 8.9 (Afanas'ev and Stesmans, 2000), and MgO's barriers on GaN are 2.3 eV for holes and 0.1 for electrons, against a measured 1.2 and 2.8 (Supardan and colleagues, 2019)."], "quench_ps": 13.8, "partly_crystallised": false, "density_g_cm3": 2.703, "optical_permittivity_zz": 2.538, "gap_ev": {"r2scan": 4.125, "hse06": 5.263, "dielectric_dependent_pbe0": 7.397, "dielectric_dependent_pbe0_with_vibrations": 7.022}, "cations": {"Nb": {"anions_around": 5.625, "median_bond_angstrom": 1.93}, "Si": {"anions_around": 4.062, "median_bond_angstrom": 1.625}}, "largest_force_left_ev_angstrom": 0.039, "structure_from_learned_potential": {"lattice_angstrom": [[12.216, 0.0, 0.0], [0.0, 12.216, 0.0], [0.0, 0.0, 12.216]], "sites_fractional": [["Si", 0.7903, 0.903, 0.0677], ["O", 0.8651, 0.4972, 0.5599], ["O", 0.5019, 0.3716, 0.689], ["O", 0.3677, 0.8683, 0.0182], ["Si", 0.1634, 0.5057, 0.5057], ["Nb", 0.4235, 0.8753, 0.8707], ["O", 0.7485, 0.0194, 0.012], ["O", 0.1085, 0.4931, 0.9257], ["Si", 0.6057, 0.4318, 0.0142], ["Si", 0.9726, 0.8636, 0.2302], ["Si", 0.6196, 0.9807, 0.0364], ["O", 0.4288, 0.8971, 0.6999], ["O", 0.1382, 0.2683, 0.0162], ["O", 0.4296, 0.2336, 0.8872], ["O", 0.0447, 0.2026, 0.406], ["Si", 0.0195, 0.5742, 0.8683], ["Si", 0.7168, 0.2835, 0.5936], ["O", 0.2044, 0.3364, 0.2068], ["Si", 0.3043, 0.6277, 0.239], ["Si", 0.9641, 0.5301, 0.6378], ["O", 0.9377, 0.0143, 0.5397], ["Si", 0.0275, 0.2127, 0.9672], ["O", 0.2353, 0.167, 0.8082], ["O", 0.6055, 0.633, 0.2724], ["O", 0.0346, 0.2212, 0.8345], ["O", 0.7233, 0.3889, 0.0563], ["O", 0.024, 0.0896, 0.0204], ["O", 0.9226, 0.6168, 0.9438], ["O", 0.5919, 0.9933, 0.329], ["O", 0.4613, 0.6859, 0.5856], ["O", 0.9768, 0.7307, 0.2142], ["O", 0.6643, 0.8692, 0.1], ["O", 0.0744, 0.4694, 0.5941], ["Si", 0.2156, 0.237, 0.1202], ["O", 0.6473, 0.7544, 0.6863], ["O", 0.0911, 0.6813, 0.8307], ["O", 0.4109, 0.5637, 0.1915], ["O", 0.7055, 0.8183, 0.3578], ["O", 0.9588, 0.5097, 0.7676], ["Si", 0.9323, 0.2071, 0.311], ["Si", 0.8289, 0.0846, 0.5014], ["O", 0.7189, 0.6685, 0.8852], ["O", 0.504, 0.357, 0.0521], ["O", 0.9789, 0.5189, 0.3434], ["Si", 0.142, 0.2453, 0.7592], ["Si", 0.8148, 0.6856, 0.9762], ["O", 0.0726, 0.9278, 0.1697], ["Nb", 0.1463, 0.1442, 0.4949], ["Nb", 0.8952, 0.5982, 0.2192], ["Si", 0.0167, 0.934, 0.468], ["O", 0.7986, 0.4555, 0.2526], ["O", 0.5649, 0.8602, 0.5094], ["O", 0.2721, 0.1834, 0.4191], ["O", 0.8434, 0.8152, 0.9833], ["O", 0.8121, 0.1901, 0.5834], ["Nb", 0.3274, 0.671, 0.517], ["O", 0.2902, 0.7861, 0.8356], ["O", 0.8627, 0.9116, 0.1759], ["Si", 0.3978, 0.3103, 0.9904], ["Nb", 0.8541, 0.3504, 0.1311], ["O", 0.1638, 0.4277, 0.4014], ["O", 0.5548, 0.9484, 0.9275], ["O", 0.4448, 0.2648, 0.4964], ["O", 0.0621, 0.8403, 0.5492], ["Nb", 0.0976, 0.4384, 0.259], ["Si", 0.6494, 0.9216, 0.422], ["O", 0.3169, 0.409, 0.9487], ["Si", 0.4893, 0.2556, 0.6226], ["Si", 0.6071, 0.4296, 0.7515], ["O", 0.6105, 0.2059, 0.6082], ["O", 0.4147, 0.9303, 0.2227], ["O", 0.3407, 0.6423, 0.37], ["O", 0.5533, 0.0588, 0.122], ["O", 0.8034, 0.6264, 0.357], ["O", 0.9829, 0.6618, 0.6251], ["O", 0.4964, 0.7456, 0.1307], ["O", 0.7149, 0.3675, 0.6994], ["Si", 0.5284, 0.6225, 0.1636], ["Si", 0.0646, 0.0595, 0.1459], ["O", 0.6002, 0.5615, 0.7375], ["O", 0.9815, 0.1074, 0.2329], ["O", 0.6415, 0.6603, 0.4858], ["O", 0.4332, 0.0493, 0.4845], ["O", 0.3397, 0.2329, 0.0792], ["Si", 0.6858, 0.6872, 0.3631], ["O", 0.1403, 0.6414, 0.4771], ["Si", 0.3647, 0.1461, 0.8113], ["Nb", 0.3586, 0.9509, 0.5789], ["O", 0.7961, 0.642, 0.1025], ["Si", 0.0903, 0.7182, 0.5778], ["O", 0.1911, 0.5631, 0.2223], ["Si", 0.2183, 0.6883, 0.792], ["O", 0.3043, 0.825, 0.5017], ["O", 0.7068, 0.3659, 0.4867], ["O", 0.9953, 0.3159, 0.2335], ["O", 0.2719, 0.5677, 0.8098], ["Si", 0.392, 0.8273, 0.1406], ["O", 0.8946, 0.3211, 0.3995], ["O", 0.1842, 0.116, 0.1635], ["Si", 0.5003, 0.0315, 0.2413], ["O", 0.7289, 0.9958, 0.4972], ["O", 0.9253, 0.2869, 0.0075], ["O", 0.119, 0.2211, 0.6305], ["O", 0.977, 0.4935, 0.1383], ["Si", 0.2239, 0.4559, 0.8669], ["O", 0.9627, 0.8799, 0.3615], ["O", 0.372, 0.0227, 0.8536], ["O", 0.5148, 0.7415, 0.851], ["Nb", 0.8237, 0.4448, 0.4146], ["O", 0.584, 0.5536, 0.0649], ["O", 0.8194, 0.2361, 0.2152], ["Si", 0.404, 0.1629, 0.4205], ["O", 0.4151, 0.1672, 0.6888], ["O", 0.1903, 0.3688, 0.7731], ["O", 0.4459, 0.1418, 0.2962], ["O", 0.2397, 0.0319, 0.6067], ["Si", 0.6193, 0.681, 0.7966], ["O", 0.2026, 0.709, 0.6557], ["O", 0.6065, 0.4185, 0.8827], ["Si", 0.5833, 0.7426, 0.5718], ["O", 0.2854, 0.5231, 0.5557], ["O", 0.2942, 0.7513, 0.1913], ["O", 0.1222, 0.0037, 0.4317], ["O", 0.8473, 0.1259, 0.3805]]}, "structure_after_r2scan": {"lattice_angstrom": [[12.605, 0.038, -0.258], [0.038, 12.065, -0.153], [-0.258, -0.153, 12.067]], "sites_fractional": [["Si", 0.7841, 0.9088, 0.0744], ["O", 0.8718, 0.4975, 0.559], ["O", 0.5018, 0.3689, 0.6883], ["O", 0.3799, 0.8713, 0.0182], ["Si", 0.1632, 0.5095, 0.5009], ["Nb", 0.427, 0.8764, 0.8687], ["O", 0.7405, 0.0264, 0.0211], ["O", 0.1102, 0.5065, 0.9386], ["Si", 0.603, 0.4219, 0.0182], ["Si", 0.9677, 0.8657, 0.2333], ["Si", 0.6168, 0.9844, 0.0388], ["O", 0.43, 0.8951, 0.6965], ["O", 0.1343, 0.2621, 0.0149], ["O", 0.4235, 0.2388, 0.8885], ["O", 0.0469, 0.211, 0.4078], ["Si", 0.0253, 0.587, 0.8724], ["Si", 0.7121, 0.281, 0.5934], ["O", 0.2002, 0.3308, 0.2081], ["Si", 0.3053, 0.6231, 0.2287], ["Si", 0.9736, 0.5347, 0.6342], ["O", 0.9388, 0.0158, 0.5477], ["Si", 0.0253, 0.2053, 0.9641], ["O", 0.2391, 0.1705, 0.8033], ["O", 0.6041, 0.6229, 0.2767], ["O", 0.0368, 0.2089, 0.8304], ["O", 0.7183, 0.3754, 0.0596], ["O", 0.0215, 0.0824, 0.0181], ["O", 0.9268, 0.6323, 0.9384], ["O", 0.592, 0.0008, 0.3333], ["O", 0.4662, 0.6874, 0.5721], ["O", 0.9691, 0.7318, 0.2125], ["O", 0.6628, 0.8718, 0.1017], ["O", 0.0791, 0.4734, 0.5884], ["Si", 0.2142, 0.2305, 0.1191], ["O", 0.6439, 0.7554, 0.6893], ["O", 0.0974, 0.6919, 0.8363], ["O", 0.4113, 0.5586, 0.1876], ["O", 0.7001, 0.8169, 0.3524], ["O", 0.9725, 0.5173, 0.7656], ["Si", 0.9365, 0.2074, 0.3112], ["Si", 0.8334, 0.0847, 0.5016], ["O", 0.7203, 0.6692, 0.8845], ["O", 0.5023, 0.3521, 0.0569], ["O", 0.9893, 0.5308, 0.3357], ["Si", 0.14, 0.2446, 0.7627], ["Si", 0.817, 0.6889, 0.9759], ["O", 0.0654, 0.9222, 0.1715], ["Nb", 0.1494, 0.1503, 0.4939], ["Nb", 0.8953, 0.5964, 0.2229], ["Si", 0.0169, 0.9375, 0.4754], ["O", 0.8042, 0.4523, 0.2525], ["O", 0.5723, 0.8638, 0.5084], ["O", 0.2689, 0.1823, 0.4137], ["O", 0.837, 0.8215, 0.9888], ["O", 0.8081, 0.191, 0.5846], ["Nb", 0.329, 0.6698, 0.5131], ["O", 0.2962, 0.7877, 0.8368], ["O", 0.8586, 0.919, 0.1842], ["Si", 0.3925, 0.3105, 0.9972], ["Nb", 0.8552, 0.346, 0.1265], ["O", 0.1615, 0.4295, 0.3942], ["O", 0.5552, 0.954, 0.9242], ["O", 0.4405, 0.2623, 0.4954], ["O", 0.07, 0.8474, 0.5571], ["Nb", 0.0961, 0.4392, 0.2483], ["Si", 0.6515, 0.9226, 0.4211], ["O", 0.3108, 0.4115, 0.9622], ["Si", 0.49, 0.2507, 0.6214], ["Si", 0.6044, 0.4275, 0.7537], ["O", 0.6084, 0.2033, 0.6027], ["O", 0.419, 0.9262, 0.2281], ["O", 0.3359, 0.6402, 0.3643], ["O", 0.5476, 0.0588, 0.1243], ["O", 0.8023, 0.6256, 0.3577], ["O", 0.9906, 0.6668, 0.6181], ["O", 0.4991, 0.7411, 0.1346], ["O", 0.7091, 0.3673, 0.7009], ["Si", 0.5265, 0.6153, 0.1653], ["Si", 0.0649, 0.0547, 0.1454], ["O", 0.5968, 0.56, 0.7399], ["O", 0.9895, 0.1074, 0.2342], ["O", 0.6492, 0.6612, 0.4881], ["O", 0.4251, 0.0439, 0.4777], ["O", 0.3345, 0.2302, 0.0802], ["Si", 0.6865, 0.6846, 0.3637], ["O", 0.1427, 0.6459, 0.4733], ["Si", 0.3643, 0.1478, 0.8081], ["Nb", 0.3558, 0.9528, 0.5773], ["O", 0.799, 0.636, 0.0969], ["Si", 0.0964, 0.7219, 0.5775], ["O", 0.1943, 0.5593, 0.2094], ["Si", 0.2193, 0.691, 0.7967], ["O", 0.2979, 0.8238, 0.5023], ["O", 0.7055, 0.3624, 0.4842], ["O", 0.9943, 0.3173, 0.2344], ["O", 0.2671, 0.5678, 0.8196], ["Si", 0.3974, 0.8236, 0.1397], ["O", 0.8942, 0.3235, 0.4018], ["O", 0.1838, 0.1081, 0.1601], ["Si", 0.4989, 0.0317, 0.2429], ["O", 0.7372, 0.995, 0.4935], ["O", 0.925, 0.2798, 0.0024], ["O", 0.1187, 0.2256, 0.6304], ["O", 0.9684, 0.4877, 0.1313], ["Si", 0.2182, 0.4606, 0.8799], ["O", 0.9632, 0.8786, 0.367], ["O", 0.3721, 0.0239, 0.8505], ["O", 0.5172, 0.742, 0.8518], ["Nb", 0.816, 0.4417, 0.4171], ["O", 0.5835, 0.5467, 0.0676], ["O", 0.828, 0.2309, 0.2118], ["Si", 0.3962, 0.1604, 0.4166], ["O", 0.4196, 0.1631, 0.6879], ["O", 0.1772, 0.3716, 0.786], ["O", 0.4398, 0.1422, 0.2933], ["O", 0.2436, 0.0381, 0.6061], ["Si", 0.6187, 0.6822, 0.7981], ["O", 0.2041, 0.7072, 0.6593], ["O", 0.6026, 0.4117, 0.885], ["Si", 0.5852, 0.7446, 0.5692], ["O", 0.2843, 0.524, 0.5523], ["O", 0.3, 0.7472, 0.1795], ["O", 0.1151, 0.0082, 0.4352], ["O", 0.8583, 0.1241, 0.3815]]}, "run_times": ["r²SCAN and HSE06 on the channel's crystal in our DFT code (8 atoms): 8 s on 16 vCPUs (Intel Xeon).", "melt, quench and vibrations of the glass with PET-MAD, 6 runs (124 atoms): 2,899 to 3,081 s each on 4 vCPUs (AMD EPYC).", "r²SCAN relaxation of the glass in our DFT code, 6 runs (124 atoms): 140 to 520 s each on 16 vCPUs (AMD EPYC, Intel Xeon).", "levels of the glass in our DFT code, once with HSE06 and twice with dielectric-dependent PBE0, 6 runs (124 atoms): 265 to 949 s each on 16 vCPUs (AMD EPYC, Intel Xeon).", "melt and quench of the insulator on the channel with PET-MAD, 10 runs (273 atoms): 760 to 2,359 s each on 16 vCPUs (AMD EPYC, Intel Xeon).", "r²SCAN relaxation of the stack in our DFT code, 10 runs (369 atoms): 163 to 709 s each on 16 vCPUs (AMD EPYC, Intel Xeon)."]}